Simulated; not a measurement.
{"material": "amorphous Si₆₈Al₃₂ oxynitride with 68% N", "nominal_atomic_percent": {"Al": 13.48, "N": 39.35, "O": 18.52, "Si": 28.65}, "how_its_cells_were_made": "The learned potential PET-MAD-S 1.6 cooled 6 melts of about 101 atoms (starting temperature 3600 to 4300 K) at 80 to 94 K/ps, with its pressure corrected to DFT's, to 45% of their starting temperature, and then to 300 K in a few ps. VASP, in r²SCAN+rVV10 without spin, then relaxed each glass's atoms and volume at 0 K. Springs kept the hot anions from pairing. So fast a quench leaves more disorder than a real glass has, and the composition may really crystallise or unmix.", "cell": "Number 5 of 6. One cell's values scatter about the glass's.", "atoms_in_the_cell": {"Al": 14, "N": 40, "O": 19, "Si": 29}, "structure": {"method": "A learned potential's quench, last relaxed in r²SCAN+rVV10 by our DFT code.", "cubic_cell_side_angstrom": 10.532, "positions_angstrom": {"Al": [[1.48, 7.37, 5.19], [9.27, 1.29, 8.35], [0.85, 3.78, 5.45], [7.76, 8.13, 0.91], [4.76, 6.61, 4.18], [5.9, 2.78, 3.55], [4.07, 2.82, 6.31], [1.15, 10.25, 9.67], [0.43, 1.12, 4.08], [6.45, 5.32, 10.32], [4.08, 6.87, 9.32], [7.25, 7.51, 5.03], [6.32, 7.95, 8.17], [3.09, 1.25, 10.49]], "N": [[6.05, 1.01, 2.84], [4.3, 7.93, 0.3], [4.51, 1.75, 7.81], [9.88, 2.66, 4.34], [4.11, 2.83, 2.59], [7.36, 3.74, 2.96], [2.92, 8.46, 4.9], [9.04, 5.78, 2.8], [0.28, 10.24, 3.0], [9.73, 9.06, 7.03], [10.04, 3.51, 1.7], [3.52, 0.77, 4.15], [9.12, 2.76, 9.24], [1.21, 1.2, 0.44], [2.08, 4.04, 0.89], [6.4, 3.74, 9.25], [9.03, 0.8, 6.37], [4.09, 2.68, 10.29], [9.45, 8.39, 1.59], [5.73, 9.68, 8.71], [7.92, 8.21, 9.37], [1.64, 9.06, 0.98], [4.69, 5.17, 0.66], [3.09, 10.22, 9.44], [4.48, 7.28, 7.44], [6.64, 6.68, 1.46], [1.23, 0.27, 5.59], [8.15, 4.76, 0.35], [1.57, 1.92, 2.8], [2.5, 3.09, 5.29], [7.06, 9.86, 0.83], [0.12, 7.67, 4.06], [8.58, 6.2, 5.45], [0.33, 8.55, 9.46], [10.34, 3.2, 6.86], [3.45, 0.11, 1.51], [0.29, 6.18, 0.65], [3.86, 9.94, 6.65], [2.31, 6.35, 9.36], [8.36, 9.04, 4.36]], "O": [[1.65, 7.44, 6.94], [0.62, 4.4, 9.15], [10.11, 6.69, 8.24], [4.02, 5.65, 5.42], [6.4, 5.64, 6.65], [7.8, 3.44, 5.95], [5.86, 6.52, 9.19], [5.43, 8.0, 5.08], [8.6, 4.94, 7.9], [0.42, 0.57, 8.26], [7.26, 8.54, 6.64], [8.59, 1.29, 2.49], [0.68, 5.45, 4.91], [5.29, 2.96, 5.13], [7.19, 1.98, 0.5], [6.47, 6.15, 3.93], [3.99, 6.79, 2.71], [4.3, 4.26, 7.62], [8.22, 0.24, 9.05]], "Si": [[7.76, 3.21, 10.12], [9.41, 8.17, 8.5], [0.11, 10.48, 6.76], [9.78, 8.88, 3.24], [4.95, 3.03, 8.86], [2.82, 10.17, 5.26], [3.81, 3.78, 1.04], [1.13, 7.16, 8.42], [9.12, 2.52, 5.86], [7.35, 5.48, 2.69], [7.23, 0.81, 1.65], [9.81, 6.22, 4.29], [0.28, 7.95, 0.68], [9.84, 3.96, 8.31], [7.12, 9.84, 9.66], [9.55, 5.14, 1.27], [0.99, 2.75, 1.38], [1.49, 0.11, 1.89], [2.91, 2.4, 3.82], [4.42, 0.84, 2.71], [8.88, 2.87, 2.85], [4.87, 6.73, 1.38], [8.44, 9.54, 5.99], [3.3, 9.23, 0.45], [1.43, 5.22, 10.31], [4.39, 0.05, 8.13], [4.79, 5.65, 6.84], [7.9, 5.03, 6.45], [4.14, 8.35, 6.12]]}}, "density": {"method": "The volume that VASP's r²SCAN+rVV10 gave after the learned potential's quench.", "known_error": "It was 4% from the measured density (root mean square) in 45 oxide glasses and dense films.", "g_per_cm3": 2.92}, "thermal_conductivity": {"method": "Calculated by the harmonic theory of Allen and Feldman, in r²SCAN+rVV10 without spin, by our plane-wave PAW DFT code. That relaxed the cell's atoms again at its volume, to 0.003 eV/Å, and found its force constants by perturbation theory, at 500 eV and Γ. They were interpolated to 4×4×4 wavevectors, with the long-ranged forces of the Born charges. A mode's diffusivity sums its couplings to the others by the heat flux, and we gave that sum's delta function a Gaussian's standard deviation of 1.7 meV, which is four spacings of the lower half of the modes. The modes have Bose–Einstein statistics, and the structure is frozen at every temperature. Anharmonicity, the long free paths of sound waves, any electrons' heat and a film's interfaces are left out.", "known_error": "It usually reads low, and it failed its check on films. For about 55 bulk oxide glasses at room temperature, it gave a median 0.8 of the measured value, and 0.65 to 1.1 for eight in ten. About a quarter of those were measured as diffusivities, which we multiplied by our own heat capacities. For 19 oxide and nitride films the median was 0.8 too, but that range was 0.5 to 1.6, and it predicted the changes between one laboratory's films no better than assuming none. In–Zn and In–Ga–Zn oxides read 0.45 to 0.75, and no oxide of Hf or Zr could be checked. Other temperatures are nearly unchecked, and the cold values can be much lower still, as Si₃N₄'s was at 100 K.", "cautions": ["Some of these results are doubtful; see the notes after them."], "at_300_k_w_per_m_k": 1.28, "along_x_y_and_z_at_300_k_w_per_m_k": [1.24, 1.3, 1.3], "by_temperature_w_per_m_k": {"100 K": 0.47, "150 K": 0.758, "200 K": 0.982, "250 K": 1.15, "300 K": 1.28, "400 K": 1.45, "500 K": 1.55, "600 K": 1.62}, "notes_on_the_results": {"cautions": ["In this cell, halving or doubling the Gaussian changes the value at 100 K by 13%."]}}, "dielectric_response": {"method": "Perturbation theory in r²SCAN+rVV10 by our DFT code, on a shifted 2×2×2 mesh, with the ions' part from the harmonic modes at Γ. One soft mode can dominate that part in a cell.", "known_error": "These weren't themselves checked against measurements. In 356 oxide cells both constants were a median 2% above those of a method in VASP, whose static constant erred by about 25% against measured oxides. That one was 1.6 to 1.8 times too high for five of nine films with much La or Zr, and only 0.4 to 0.6 of the four highest measured constants, those of Nb₂O₅, SrTa₂O₆, LaLuO₃ and a bismuth borate.", "electronic_dielectric_constant": 3.56, "static_dielectric_constant": 8.26, "mean_born_charges_e": {"Al": 2.75, "N": -2.35, "O": -1.96, "Si": 3.19}}, "run_times": ["r²SCAN+rVV10 relaxation, perturbation theory with a field and Allen–Feldman sums in our DFT code (102 atoms): 415 s on 16 vCPUs (AMD EPYC)."]}